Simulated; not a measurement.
{"formula": "Rh", "space_group": "Fm-3m", "property": "sound speeds, the Debye temperature, and rough estimates of the thermal conductivity", "method": {"name": "Christoffel's equation for sound, starting from the crystal as relaxed in rev-vdW-DF2", "program": "VASP 6.6.1", "run_in": "rev-vdW-DF2", "by_quantity": ["Debye temperature, longitudinal speed of sound, transverse speed of sound: rev-vdW-DF2, from the elastic constants"], "in_general": "The elastic constants, from strained cells in the ground state's own method, give the speeds and the Debye temperature. Cahill's model gives the conductivity of a glass, and Slack's formula a rough one for the crystal, with no scattering calculated and the anharmonicity guessed from Poisson's ratio. In our test on 51 measured crystals, with r²SCAN's elastic constants, Slack's was typically off by a factor of 2.6, either way. The ground state's own program gives the stresses. Our own scripts fit the elastic constants to them, and apply the published formulas."}, "values": {"longitudinal_sound_speed_of_a_polycrystal_in_km/s": 6.28, "shear_sound_speed_of_a_polycrystal_in_km/s": 3.6, "Debye_mean_of_the_sound_speeds_in_km/s": 3.98, "highest_sound_speed_in_any_direction_in_km/s": 6.56, "lowest_sound_speed_in_any_direction_in_km/s": 3.12, "acoustic_impedance_of_a_polycrystal_in_MRayl": 77.7, "Debye_temperature_from_the_elastic_constants_in_K": 494, "least_lattice_thermal_conductivity_at_300_K_by_Cahill's_model_in_W/(m_K)": 1.1, "lattice_thermal_conductivity_at_300_K_by_Slack's_formula_in_W/(m_K)": null}, "structure": {"cell": {"a": 3.809}, "sites": [["Rh", "4a", 0, 0, 0]], "relaxed_in": "rev-vdW-DF2", "starting_structure": "a measured one from the Crystallography Open Database"}, "notes_on_the_results": {"notes": ["Sound, from the elastic constants by VASP's rev-vdW-DF2: in a polycrystal 6.28 km/s lengthwise and 3.60 in shear, from a bulk modulus of 274 GPa, a shear modulus of 160 GPa and a density of 12.37 g/cm³. Its acoustic impedance is 77.7 MRayl.", "The three waves' speeds in km/s are 5.93, 3.96 and 3.96 along a. Over all directions they range from 3.12 to 6.56.", "Debye temperature: 494 K, from a mean speed of 3.98 km/s, which is over the single crystal's directions and weights the slowest waves most.", "Cahill's model gives 1.10 W/(m K) at 300 K for the conductivity that its lattice would have as a glass, which is roughly the least that it could have.", "In rev-vdW-DF2 it is a metal, whose electrons carry and scatter heat, so Slack's estimate is left out."]}, "run_times": {"this_calculation": ["The learned potential PET-OMat, finite-difference Hessian to precondition DFT's relaxation, 2 runs (1 atom): 1 s each on 4 vCPUs (Intel Xeon).", "VASP, rev-vdW-DF2 relaxation in a fixed cell for the elastic constants, 2 runs (1 atom, 30×30×30 k-mesh, 1 step): 91 s each on 16 vCPUs (Intel Xeon).", "Together these used 49 vCPU-minutes."]}}